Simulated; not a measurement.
{"formula": "AgAuSb", "space_group": "F-43m", "property": "Mössbauer parameters", "of": {"nucleus": "197Au"}, "method": {"name": "r²SCAN", "program": "dft", "known_error": "In our tests on ten salts, and no alloy, its splittings missed the measured ones by 0.4 mm/s on average, and by as much where they were small."}, "notes": ["The parameters are for atoms at rest. They are calculated with harder PAW data than usual. Velocities are for the γ ray of 77.3 keV.", "The values leave out spin–orbit coupling."], "structure": {"cell": {"a": 6.485}, "sites": [["Ag", "4a", 0, 0, 0], ["Au", "4c", 0.25, 0.25, 0.25], ["Sb", "4b", 0.5, 0.5, 0.5]], "relaxed_in": "r²SCAN", "starting_structure": "a calculated one from the Alexandria database"}, "values": {"sites": {"Au": {"isomer_shift_mm_per_s": null, "quadrupole_splitting_mm_per_s": 0}}}, "ground_state": {"method": "r²SCAN", "program": "dft", "energy_above_hull_meV_per_atom": 49, "magnetic_order": "none"}, "notes_on_the_results": {"notes": ["At Au the isomer shift comes out as +2.31 mm/s.", "By Löwdin's projections, Au's d orbitals hold 9.67 electrons. These counts move charge from anions to cations, so they compare only between sites with like neighbours, and to about 0.03 electron.", "The isomer shift is against a source in Pt, from the density at the nucleus by a straight line that is fitted to the measured shifts of 12 sites. It misses those by nearly a fifth of their range, so the shift isn't given as a value."]}, "run_times": {"this_property": ["r²SCAN single point with electric field gradients, 2 runs (3 atoms, 800 eV cutoff): 45 s (18×18×18 k-mesh) and 73 s (24×24×24 k-mesh) on 4 vCPUs (Intel Xeon).", "r²SCAN single point (3 atoms, 15×15×15 k-mesh): 12 s on 4 vCPUs (AMD EPYC).", "Together these used 8.7 vCPU-minutes."]}}